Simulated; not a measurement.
{"formula": "Li6Ho(BO3)3", "space_group": "P2_1/c", "property": "point defect", "of": {"defect": "interstitial O"}, "method": {"name": "r²SCAN supercell at one k-point, searched from several starting structures in PBEsol, corrected for its size, and set against HSE06's band edges", "program": "VASP 6.6.1, with our DFT code for the band edges and the permittivity, and pydefect 0.10.1 for the correction"}, "notes": ["Charges from 0 to −2 were calculated, in a supercell of 228 atoms whose images lie 10.9 Å apart. There, at one mean-value k-point, away from Γ, VASP relaxed nine defect structures with PBEsol, and then, with r²SCAN, the best at each charge that the defect held. A relaxation stops, often at its first step in the second functional, once it is predicted to gain under 4 meV more in the first or 8 meV in the second, and that gain is counted. One that runs out of steps may have up to 50 meV left. The size correction (after Kumagai and Oba) uses a static permittivity of 6.9 to 9.0 by axis.", "Each charge's spin was chosen at a k-point that splits degenerate levels, and in PBEsol unless another came close there, so a higher one may be the true one. Only its likeliest places were calculated, so a lower one may have been missed. Only the nearest neighbours are listed, so longer bonds may be left out.", "The remaining notes are on the crystal's structure and ground state.", "Ho is calculated as trivalent, with its 4f electrons held in the core, so their moment and levels are left out. Its PAW file is pslibrary's, regenerated with an added f projector that was set by agreement with VASP.", "The gap in r²SCAN is usually too narrow, but the 4f levels that are left out, above all Pr's and Tb's, can really lie inside a wide gap, and make the real one narrower still."], "caution": "Some of these results are doubtful; see the notes after them.", "structure": {"cell": {"a": 7.144, "b": 16.285, "c": 6.611, "beta": 105.28}, "sites": [["Li", "4e", 0.0459, 0.03, 0.1705], ["Li", "4e", 0.0609, 0.7049, 0.0457], ["Li", "4e", 0.1936, 0.5347, 0.0557], ["Li", "4e", 0.2154, 0.2058, 0.8657], ["Li", "4e", 0.3643, 0.0531, 0.9166], ["Li", "4e", 0.4291, 0.0037, 0.3236], ["Ho", "4e", 0.4194, 0.6903, 0.8475], ["B", "4e", 0.0599, 0.6155, 0.6892], ["B", "4e", 0.2147, 0.1213, 0.5001], ["B", "4e", 0.4145, 0.6354, 0.3381], ["O", "4e", 0.0363, 0.0884, 0.4141], ["O", "4e", 0.0782, 0.6987, 0.7292], ["O", "4e", 0.1076, 0.0788, 0.9241], ["O", "4e", 0.2237, 0.5685, 0.7711], ["O", "4e", 0.2409, 0.2032, 0.5581], ["O", "4e", 0.3526, 0.6854, 0.1648], ["O", "4e", 0.3818, 0.0744, 0.5401], ["O", "4e", 0.4104, 0.5525, 0.3238], ["O", "4e", 0.491, 0.674, 0.5289]], "relaxed_in": "r²SCAN", "starting_structure": "a measured one from the Crystallography Open Database"}, "values": {"stable_charges": null, "transition_levels": null, "formation_energy_with_fermi_level_at_valence_band_top_eV": null, "formation_energy_with_fermi_level_in_mid_gap_eV": null}, "ground_state": {"method": "r²SCAN", "program": "our DFT code", "energy_above_hull_meV_per_atom": 2, "magnetic_order_without_4f_moments": "none"}, "notes_on_the_results": {"notes": ["The band edges are HSE06's, by our DFT code, 6.6 eV apart. Aligned by the mean electrostatic potential, HSE06's valence-band top lies 0.84 eV below r²SCAN's, and its conduction-band bottom 0.33 eV above r²SCAN's, whose gap is 5.42 eV with the supercell's settings. The 4f electrons of Ho are held in the core, so any band edge, level or trapping that they would bring is left out. Unless it is said below, a deep level stays put while those edges move, so its depth changes by that edge's shift.", "The defect's levels aren't settled, since at a charge of −2 a run didn't finish or didn't settle.", "The study goes on without counting those runs of the defect, so none of the numbers below is settled. As the Fermi level rises through the gap, the defect's charge goes from 0 to −1, then −2. (0/−1) lies 2.13 eV above the valence-band top and 4.45 eV below the conduction-band bottom. (−1/−2) lies 2.64 eV above the valence-band top and 3.95 eV below the conduction-band bottom.", "At a charge of −2, it has 1 B at 1.47 Å and 4 Li at 1.88 to 2.15 Å, and one Li atom has moved 0.9 Å towards it. At a charge of −1, with one unpaired electron and 90% of the atoms' spin on two O, it has 1 B at 1.48 Å and 2 Li at 1.99 to 2.03 Å, and one Li atom has moved 0.8 Å towards it. At a charge of 0, it has 1 B at 1.52 Å, 1 O at 1.53 Å and 2 Li at 1.84 to 2.19 Å.", "Formation energy, not settled: 0.79 eV with the Fermi level in mid-gap (2.61 eV at the valence-band top and −5.79 eV at the conduction-band bottom), under the conditions of growth that favour the defect most, with a chemical potential, counted from the element at 0 K, of −1.10 eV for O, in equilibrium with O₂ gas at 1000 K and 1 bar. Under the conditions that favour it least, it costs 3.61 eV more. Where the energy is below zero, the defect would form until it had moved the Fermi level. These energies put the crystal 2 meV per atom above its competing phases of other formulas, which is within the functional's error, so it is taken as level with them, which narrows the chemical potentials' range or fixes them.", "At a charge of −1 the defect can capture an electron from the conduction-band bottom, which frees 3.95 eV. Its luminescence isn't settled, since its levels aren't, so these numbers are only for information. The atoms then move, by 2.8 amu^½ Å in mass-weighted distance, and give 1.77 eV to phonons, so the emission peaks at 2.18 eV. Of that relaxation, 0.39 eV is the correction for the cell's size, mostly for the ions' polarisation beyond it. The motion and its forces are only those within the cell. By the forces that set off that motion, the phonons' mean energy is 86 meV, and so the Huang–Rhys factor is 21. That makes the band 0.92 eV wide at half its height in the cold, and 0.95 eV at 300 K. The two states' parabolas cross 0.67 eV up, which is the classical barrier to capture without light. Any error in HSE06's gap passes into these energies.", "At a charge of −2 at least one starting structure didn't settle, or rearranged the whole cell, and is left out. No run was made at a positive charge, since the search stops where PBEsol shows no level of the defect's own for more holes, so such a state isn't ruled out."], "on_the_method": {"known_error": "This sort of defect wasn't checked systematically, but donors' levels deeper than 0.1 eV were 0.4 eV from measured ones on average, and anion vacancies' 0.6 eV; formation energies were 0.5 eV off for Schottky and Frenkel pairs, nearly all in halides, and a like calculation of neutral oxygen vacancies was 0.8 eV off."}}, "run_times": {"this_property": ["Our DFT code, r²SCAN single point (76 atoms, 16 k-points): 13 s on 16 vCPUs (AMD EPYC).", "Our DFT code, HSE06 single point (76 atoms, 10 k-points): 3.0 min on 32 vCPUs (AMD EPYC).", "Our DFT code, r²SCAN single point with band energies (76 atoms, 24 k-points, bands at 4 k-points): 19 s on 16 vCPUs (AMD EPYC).", "Our DFT code, r²SCAN DFPT Γ-point phonons, permittivity and Born charges with their ground state (76 atoms, 16 k-points): 1.8 h on 16 vCPUs (AMD EPYC).", "pydefect, finite-size charge corrections, 7 runs: 3 to 4 s each on 4 vCPUs, summing to 23 s.", "Its runs, timed or not, include those on the perfect crystal, and any on an element, but not those behind its hull of competing phases."]}}